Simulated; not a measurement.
{"series": "Core levels after adsorption of compounds of Ga on Si(100)-(2×1), with one OH and one H on each dimer, and every OH on the same side of the row", "what_changes": "the ligands", "about": "These values are gathered from the members' own records, and the series may have further members that aren't given here. A pair of members is compared in the methods that have both. The methods disagree on it if two put it in opposite orders, each by more than any stated margin, and it's otherwise too close to tell if one is within that margin. Signs are counted likewise. A percentage is null where the mean size is within the margin. Agreement between methods doesn't show that they're right.", "quantities": [{"quantity": "Ga 2p3/2 binding energy from the clean face's vacuum level, in eV", "methods_and_checks": ["Plane-wave PAW DFT in VASP 6.6.1, as the difference of total energies with and without a core hole, corrected on a surface for the hole's periodic images. Each functional takes the same structure, which r²SCAN+rVV10 in our DFT code relaxed, mostly from a learned potential's proposal. Each element's binding energies are tied to one measured line, so the functionals' agreement on their size shows little, and it's their changes between members that test them. The runs have a frozen core, and on our test molecules r²SCAN's 2p shifts of Al, Si, P and S were on average 6 to 7% larger than all-electron PySCF's, by up to 0.6 eV, and some metals' were off by as large a share or more. A small shift whose initial- and final-state parts nearly cancel can be off by a larger one. A member with unlike atoms of an element gives the sort that its note names. Unless the quantity names an element, that atom can be of another element from one member to the next, as the one that binds comes first. Outside metals each face has its own zero, its vacuum level, so a change of binding energy between faces includes that of their potentials, and spectra wouldn't show it as it stands. Members can differ in their site and coverage, and their own records have the known errors."], "members": [{"member": "GaCl3", "note": "2p3/2 of Ga in GaCl3, bonded to 3 Cl, and to O of the surface; its sort is unchecked against measurements", "r²SCAN": 1123.24, "HSE06": 1123.34, "PBEsol": 1122.97}, {"member": "GaMe3", "note": "2p3/2 of Ga in GaMe3, bonded to 3 C, and to O of the surface; its sort is unchecked against measurements", "r²SCAN": 1120.89, "HSE06": 1120.89, "PBEsol": 1120.75}, {"member": "GaEt3", "note": "2p3/2 of Ga in GaEt3, bonded to 3 C, and to O of the surface; its sort is unchecked against measurements", "r²SCAN": 1120.65, "HSE06": 1120.65, "PBEsol": 1120.52}], "agreement": {"margin": 0.1, "all methods": {"on_each_member's_sign": {"agree": 3, "disagree": 0}, "on_each_pair's_order": {"agree": 3, "disagree": 0}}, "HSE06 against r²SCAN": {"on_each_member's_sign": {"agree": 3, "disagree": 0}, "on_each_pair's_order": {"agree": 3, "disagree": 0}, "mean_difference": 0.0333, "mean_absolute_difference_as_percent_of_the_mean_size": 0.0, "mean_absolute_difference_in_changes_between_members_as_percent_of_their_mean_size": 3.9}, "PBEsol against r²SCAN": {"on_each_member's_sign": {"agree": 3, "disagree": 0}, "on_each_pair's_order": {"agree": 3, "disagree": 0}, "mean_difference": -0.18, "mean_absolute_difference_as_percent_of_the_mean_size": 0.0, "mean_absolute_difference_in_changes_between_members_as_percent_of_their_mean_size": 5.4}}}, {"quantity": "shift of the named atom's line from the free molecule's, in eV", "methods_and_checks": ["Plane-wave PAW DFT in VASP 6.6.1, as the difference of total energies with and without a core hole, corrected on a surface for the hole's periodic images. Each functional takes the same structure, which r²SCAN+rVV10 in our DFT code relaxed, mostly from a learned potential's proposal. Each element's binding energies are tied to one measured line, so the functionals' agreement on their size shows little, and it's their changes between members that test them. The runs have a frozen core, and on our test molecules r²SCAN's 2p shifts of Al, Si, P and S were on average 6 to 7% larger than all-electron PySCF's, by up to 0.6 eV, and some metals' were off by as large a share or more. A small shift whose initial- and final-state parts nearly cancel can be off by a larger one. A member with unlike atoms of an element gives the sort that its note names. Unless the quantity names an element, that atom can be of another element from one member to the next, as the one that binds comes first. Outside metals each face has its own zero, its vacuum level, so a change of binding energy between faces includes that of their potentials, and spectra wouldn't show it as it stands. Members can differ in their site and coverage, and their own records have the known errors."], "members": [{"member": "GaMe3", "note": "2p3/2 of Ga in GaMe3, bonded to 3 C, and to O of the surface; counted from free GaMe3's Ga bonded to 3 C; its sort is unchecked against measurements", "r²SCAN": -2.27, "HSE06": -2.27, "PBEsol": -2.32}, {"member": "GaEt3", "note": "2p3/2 of Ga in GaEt3, bonded to 3 C, and to O of the surface; counted from free GaEt3's Ga bonded to 3 C; its sort is unchecked against measurements", "r²SCAN": -2.11, "HSE06": -2.12, "PBEsol": -2.15}], "agreement": {"margin": 0.1, "all methods": {"on_each_member's_sign": {"agree": 2, "disagree": 0}, "on_each_pair's_order": {"agree": 1, "disagree": 0}}, "HSE06 against r²SCAN": {"on_each_member's_sign": {"agree": 2, "disagree": 0}, "on_each_pair's_order": {"agree": 1, "disagree": 0}, "mean_difference": -0.005, "mean_absolute_difference_as_percent_of_the_mean_size": 0.2, "mean_absolute_difference_in_changes_between_members_as_percent_of_their_mean_size": 6.3}, "PBEsol against r²SCAN": {"on_each_member's_sign": {"agree": 2, "disagree": 0}, "on_each_pair's_order": {"agree": 1, "disagree": 0}, "mean_difference": -0.045, "mean_absolute_difference_as_percent_of_the_mean_size": 2.1, "mean_absolute_difference_in_changes_between_members_as_percent_of_their_mean_size": 6.2}}}, {"quantity": "C 1s binding energy from the clean face's vacuum level, in eV", "methods_and_checks": ["Plane-wave PAW DFT in VASP 6.6.1, as the difference of total energies with and without a core hole, corrected on a surface for the hole's periodic images. Each functional takes the same structure, which r²SCAN+rVV10 in our DFT code relaxed, mostly from a learned potential's proposal. Each element's binding energies are tied to one measured line, so the functionals' agreement on their size shows little, and it's their changes between members that test them. The runs have a frozen core, and on our test molecules r²SCAN's 2p shifts of Al, Si, P and S were on average 6 to 7% larger than all-electron PySCF's, by up to 0.6 eV, and some metals' were off by as large a share or more. A small shift whose initial- and final-state parts nearly cancel can be off by a larger one. A member with unlike atoms of an element gives the sort that its note names. Unless the quantity names an element, that atom can be of another element from one member to the next, as the one that binds comes first. Outside metals each face has its own zero, its vacuum level, so a change of binding energy between faces includes that of their potentials, and spectra wouldn't show it as it stands. Members can differ in their site and coverage, and their own records have the known errors."], "members": [{"member": "GaMe3", "note": "1s of C in GaMe3, bonded to 3 H and Ga; its sort is unchecked against measurements", "r²SCAN": 287.61, "HSE06": 287.63, "PBEsol": 287.66}, {"member": "GaEt3", "note": "1s of C in GaEt3, bonded to 2 H, C and Ga; its sort is unchecked against measurements", "r²SCAN": 287.56, "HSE06": 287.6, "PBEsol": 287.65}], "agreement": {"margin": 0.1, "all methods": {"on_each_member's_sign": {"agree": 2, "disagree": 0}, "on_each_pair's_order": {"agree": 0, "disagree": 0, "too_close_to_tell": 1}}, "HSE06 against r²SCAN": {"on_each_member's_sign": {"agree": 2, "disagree": 0}, "on_each_pair's_order": {"agree": 0, "disagree": 0, "too_close_to_tell": 1}, "mean_difference": 0.03, "mean_absolute_difference_as_percent_of_the_mean_size": 0.0, "mean_absolute_difference_in_changes_between_members_as_percent_of_their_mean_size": null}, "PBEsol against r²SCAN": {"on_each_member's_sign": {"agree": 2, "disagree": 0}, "on_each_pair's_order": {"agree": 0, "disagree": 0, "too_close_to_tell": 1}, "mean_difference": 0.07, "mean_absolute_difference_as_percent_of_the_mean_size": 0.0, "mean_absolute_difference_in_changes_between_members_as_percent_of_their_mean_size": null}}}]}